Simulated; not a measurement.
{"formula": "LiSrLaTeO6", "space_group": "F-43m", "property": "effective masses", "method": {"name": "r²SCAN without spin–orbit coupling or phonons, as the bare bands' conductivity masses, averaged over each edge's carriers at 300 K", "program": "The DFT code and BoltzTraP2 26.3.1"}, "notes": ["The distance to the next band is the least at one k-point, among the states within 0.1 eV of the edge.", "A density-of-states mass gives the effective density of states at 300 K, and can lie under the conductivity mass where a band isn't parabolic.", "The remaining notes are on the crystal's structure and ground state.", "The gap in r²SCAN is typically 20 to 30% too narrow, by our tests."], "caution": "Some of these results are doubtful; see the notes after them.", "values": {"electron_mass_mₑ": 17, "electron_density_of_states_mass_mₑ": 7.1, "effective_density_of_conduction_states_at_300_K_per_cm3": 4.7e+20, "conduction_bottom_at": "Γ", "distance_to_the_next_conduction_band_eV": 0.03, "hole_mass_mₑ": 2.0, "hole_density_of_states_mass_mₑ": 5.9, "effective_density_of_valence_states_at_300_K_per_cm3": 3.6e+20, "valence_top_at": "Γ", "distance_to_the_next_valence_band_eV": 0.0}, "structure": {"cell": {"a": 7.866}, "sites": [["Li", "4a", 0, 0, 0], ["Sr", "4c", 0.25, 0.25, 0.25], ["La", "4d", 0.75, 0.75, 0.75], ["Te", "4b", 0.5, 0.5, 0.5], ["O", "24f", 0.2576, 0, 0]], "relaxed_in": "r²SCAN", "starting_structure": "a calculated one from the Alexandria database"}, "ground_state": {"method": "r²SCAN", "program": "dft", "energy_above_hull_meV_per_atom": 16, "magnetic_order": "none"}, "notes_on_the_results": {"notes": ["Three bands meet at the valence top, to within 5 meV."], "on_the_method": {"known_error": "We have no test on bands as narrow as its electrons', whose masses depend strongly on the functional, and whose real carriers often hop as small polarons, while in our tests the holes' masses of nine semiconductors were 13% off HSE06's."}}, "run_times": {"this_property": ["r²SCAN single point with band energies, 3 runs (10 atoms, 4×4×4 k-mesh): from 13 s (bands at 22 k-points) to 31 s (bands at 189 k-points) on 4 vCPUs (Intel Xeon), summing to 72 s.", "r²SCAN single point with band energies, 2 runs (10 atoms, 4×4×4 k-mesh, bands at 320 k-points): 16 s each on 16 vCPUs (Intel Xeon).", "BoltzTraP2, band interpolation and Boltzmann transport (10 atoms, 10 bands, 308 irreducible k-points): 10 s on 4 vCPUs (AMD EPYC).", "Together these used 14 vCPU-minutes."]}}